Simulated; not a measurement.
{"subject": "β-Ga₂O₃ with Ge on 1.67% of the Ga sites (6.3×10²⁰ cm⁻³)", "series": ["Dopants on 1.67% of the Ga sites of β-Ga₂O₃ (6.3×10²⁰ cm⁻³)", "Ge on Ga in β-Ga₂O₃"], "host": {"name": "β-Ga₂O₃", "space_group": "C2/m", "conventional_vectors_ang": {"a": [12.256, 0.0, 0.005], "b": [0.0, 3.04, 0.0], "c": [-1.389, 0.0, 5.641]}, "about": "Its lattice was relaxed beforehand in our DFT code, with r²SCAN.", "conduction_edge_at": "Γ", "valence_edge_at": "a point 0.70 Å⁻¹ from Γ"}, "cell": {"about": "One neutral dopant in a periodic cell with the undoped lattice, so the dopants form an ordered array, all of them substitutional, with no pairs, clusters or compensating defects. It doesn't show whether so much can be dissolved, or how much of it would be active in a real sample. In particular, one neutral dopant can't form a negative DX centre by taking another's electron.", "formula": "Ga59O90Ge", "nearest_dopants_apart_ang": 12.1, "vectors_ang": [[7.517, 7.599, -5.638], [7.517, -7.599, -5.638], [-10.868, 0.0, -5.646]]}, "structure": {"method": "r²SCAN in VASP 6.6.1 (our patched build), on a k-mesh of 3×3×3, through Γ, with our own optimiser. PBEsol first relaxed 12 starts with no symmetry in a cell of 60 atoms: the dopant on each of the 2 distinct sites, and on the best one or two, with its neighbours moved out or in, with a bond broken in either of two ways, and shaken. r²SCAN then relaxed the lowest few there, each with the symmetry that it nearly had, and the best once more with no symmetry and a bond stretched. The lowest, and up to three others that might be lower at this concentration, were then relaxed in this cell. A form with less symmetry is taken only if it's lower by about 0.03 eV. In r²SCAN, a dopant whose valence differs from the replaced atom's began with a moment, and unless one is given lost it, or was lower without it. A hybrid's own relaxation, which wasn't run, might trap a carrier that this leaves free.", "site": "Ga 4i, beside 4 O", "point_group": "m", "keeps_the_site's_symmetry": true, "dopant's_move_ang": 0.01, "bonds_ang": ["O 1.765", "O 1.774", "O 1.774", "O 1.786"], "the_replaced_atom's_bonds_ang": ["O 1.836", "O 1.841", "O 1.841", "O 1.869"], "atoms_near_the_dopant_ang": ["Ge 0.000 0.000 0.000", "O 0.460 0.000 1.704", "O -0.958 1.467 -0.276", "O -0.958 -1.467 -0.276", "O 1.277 0.000 -1.249", "Ga 0.021 3.054 -0.006", "Ga 0.021 -3.054 -0.006", "O 2.840 1.518 0.530", "O 2.840 -1.517 0.530", "O -3.255 0.000 0.526", "Ga 3.241 0.000 -0.614", "Ga 0.094 1.547 2.950", "Ga 0.093 -1.547 2.950", "Ga -2.943 -1.514 -0.640", "Ga -2.943 1.514 -0.640", "O -2.736 0.000 -2.020", "O -0.414 -1.521 -3.032", "O -0.414 1.521 -3.032", "O -1.796 -1.515 2.575", "O -1.796 1.516 2.575", "Ga 1.496 -1.550 -2.747", "Ga 1.496 1.550 -2.747", "O 0.464 3.039 1.768", "O 0.464 -3.039 1.768", "O 1.325 3.035 -1.332", "O 1.325 -3.035 -1.332", "Ga -1.411 0.000 -3.346", "Ga -2.812 0.000 2.311"], "other_forms": [{"energy_over_it_eV": 0.11, "site": "Ga 4i, beside 6 O", "point_group": "m", "keeps_the_site's_symmetry": true, "dopant's_move_ang": 0.03, "bonds_ang": ["O 1.881", "O 1.881", "O 1.884", "O 1.938", "O 1.984", "O 1.984"]}], "notes": ["Another site or form lies close, and the other methods might prefer it."]}, "lattice_strain": {"method": "r²SCAN in VASP 6.6.1 (our patched build): the doped cell's stress, less the undoped cell's and corrected for the plane waves' cutoff and the forces left on its atoms, over the host's stiffness. This is the strain that would free the cell, to first order, averaged over the dopant's orientations. It includes the free carriers' own effect. The bands below are at the undoped lattice, and the gap's further change is the undoped host's under this strain, in r²SCAN.", "known_error": "Against measured lattices, for 17 dopants in Si, Ge, diamond, GaAs, GaSb and two oxides, the median error in the strain over the dopants' density was 0.25 Å³, or 9%, with every sign right, which passed our check. In those oxides, Nb's in SrTiO₃ was 1% too large, and Sn's in In₂O₃ 37% too small. It has no layered host.", "mean_linear_strain_percent": 0.12, "by_axis_percent": {"along a": 0.203, "along b": 0.07, "normal to a and b": 0.088}, "linear_strain_over_the_dopants'_density_ang3": 1.9, "gap's_further_change_eV": -0.029}, "bands": {"method": "Each method is a self-consistent run in VASP 6.6.1 (our patched build) on the structure above, with a Gaussian smearing of 0.08 eV and no spin–orbit coupling. Our own script unfolds its orbitals by projecting them on the host's Bloch states. A doped cell's band edge is where most of the weight of the host's edge state has gone, so the dopant's own states may lie in the gap beyond it. Where the dopant splits degenerate states, an edge or valley is the mean of those that fold onto one k-point of the cell. Changes are from the same cell with no dopant, and an edge's own shift is against the mean potential at the cores of the host's atoms beyond the dopant's neighbours. A share on an atom is that of the weight within all the atoms' spheres. Carriers count as free where over half of their orbital (or 35%, if that gives a whole number of them) lies on the host's few states nearest the edge, or nearly all on its nearest dozen, and the edge itself holds some. Two filled orbitals that share one such state evenly count as one. The plane waves reach 430 eV, with the PAW files Ga_d_GW, Ge_d_GW and O_GW. The undoped host's Fermi surface for that many carriers comes from fine k-meshes of its primitive cell, in the same method, at 0 K, and gives the rigid bands' values. The unfolded band's shift and slope at one pair of k-points then give the values with the dopant, and those with the same carriers in a uniform background in its place. Those points lie away from the array's Bragg planes, on HSE06's surface for the nearest of 0.5, 1, 2 or 3 carriers in the cell. An ordered array also slows an orbital just by mixing in the host's states that it folds nearby, as a random alloy wouldn't. So the slope is divided by that which the same mixture of up to 14 of the nearest would have in the rigid bands. The Fermi level and the edges keep the array's repulsion between those states, except among nearly level ones, whose mean is taken. The optical mass is ne²/ε₀ωp², with ωp unscreened, so a measured plasma edge lies lower by about √ε∞. It has no enhancement by phonons. None of these functionals has the carriers' dynamical screening, which narrows a real doped crystal's gap, and only the hybrid has part of their exchange. The absorption edge is the lowest vertical transition that the carriers don't block, whether or not it's allowed, with no excitons or band tails. The band that holds no carriers is taken to shift as its edge does. The array folds host states near the conduction edge onto each other, and the dopant's self-consistent potential mixes them. The scattering potential is the root-mean-square matrix element between those that first become nearly level, about 0.92 eV from the edge and 0.56 Å⁻¹ apart, times the cell's volume. Where a second band is nearly level at the same wavevector, the mean includes the element with it too, which may be zero by symmetry. In the Born approximation the rate of scattering between them goes as its square. It isn't a mobility, and says nothing of scattering between other states. It's left out where the dopant mixes them strongly with further levels.", "known_error": "The masses missed our check against measured plasma energies: for 10 pairs of host and dopant, HSE06's median error was 32%, and the meta-GGAs' 19 to 34%. In HSE06, Mo in In₂O₃ got no mass, and counts as a miss. P in Ge was within 1%, Sn in In₂O₃ about 10% too light, C in GaAs 45% too heavy, and Nb in SrTiO₃ 65% too light. Two labs' masses for Al in ZnO themselves differ by a factor of 1.8. The rise of the absorption edge, or of the Fermi level over the valence edge, missed our check: for 10 donors in oxides and GaN, HSE06's was always above the measured one, by a median of 0.24 eV, or 82%, and the meta-GGAs' by 0.23 to 0.29 eV. It had the right order in 39 of the 41 pairs of one lab's samples that differ by over 0.05 eV. The gap's narrowing by carriers missed our check: for Si in β-Ga₂O₃ and Zn in GaAs, HSE06 gave only about 12% of that inferred from measurements, and the meta-GGAs about 5%. In our tests on F in ZnO and Al in Si, a cutoff of 620 eV with finer grids moved the meta-GGAs' change of gap, Fermi level and mass by at most 1%. For Al in 54 atoms of Si, a finer k-mesh moved HSE06's by 3%, 1% and under 1%. The array's shape matters. For 147 dopants in two shapes of cell, scaled to one concentration, r²SCAN's change of gap differed by a median of 0.012 eV (28% of it), and for one in ten by over 0.04 eV, or more than its own size. Between two shapes of cell, for 120 donors and acceptors in r²SCAN, the dopant's effect on the Fermi level differed by a median of 0.006 eV (2% of its depth), and for one in ten by over 0.04 eV (9%). Its effect on the mass differed by under 4% of the mass for nine in ten.", "r²SCAN, a meta-GGA": {"k_mesh": "3×3×3, through Γ", "spin": "It was run without spin.", "outcome": "Each dopant gives 1 free electron to the host's conduction band, or 6.3×10²⁰ cm⁻³.", "undoped_gap_eV": 2.964, "gap_change_eV": -0.049, "conduction_edge": {"shift_eV": -0.072, "weight_kept_percent": 99, "on_the_dopant_percent": 1.7}, "valence_edge": {"shift_eV": -0.022, "weight_kept_percent": 98, "on_the_dopant_percent": 0.0}, "free_electrons": {"with_the_dopant": {"fermi_level_above_the_conduction_edge_eV": 0.832, "fermi_level_above_the_valence_edge_eV": 3.747, "absorption_edge's_rise_eV": 0.784, "optical_mass_in_electron_masses": 0.39, "unscreened_plasma_energy_eV": 1.5}, "undoped_in_a_uniform_background": {"gap_change_eV": -0.008, "fermi_level_above_the_conduction_edge_eV": 0.84, "absorption_edge's_rise_eV": 0.834, "optical_mass_in_electron_masses": 0.389, "unscreened_plasma_energy_eV": 1.5}, "undoped_with_rigid_bands": {"fermi_level_above_the_conduction_edge_eV": 0.838, "absorption_edge's_rise_eV": 0.839, "optical_mass_in_electron_masses": 0.39, "optical_mass_by_axis": {"along a": 0.397, "along b": 0.39, "normal to a and b": 0.381}, "unscreened_plasma_energy_eV": 1.5, "states_at_the_fermi_level_per_eV_cm3": 1.4e+21}, "rigid_bands'_change_with_spin_orbit_coupling": {"fermi_level's_depth_eV": 0.0, "optical_mass_percent": 0}}, "band_at_the_fermi_surface": {"slope_over_the_undoped_band's": 1.0, "with_only_the_seven_nearest_put_down_to_the_array": 1.0, "with_the_array's_own_slowing": 0.98, "weight_kept_percent": 98, "on_the_dopant_percent": 2.1, "mostly_in_its_shell": "s", "on_the_replaced_atom_when_undoped_percent": 0.8}, "scattering_potential_for_electrons_eV_ang3": 70.0}, "TASK, a meta-GGA made for band gaps": {"k_mesh": "3×3×3, through Γ", "spin": "It was run without spin.", "outcome": "Each dopant gives 1 free electron to the host's conduction band, or 6.3×10²⁰ cm⁻³.", "undoped_gap_eV": 4.06, "gap_change_eV": -0.073, "conduction_edge": {"shift_eV": -0.095, "weight_kept_percent": 99, "on_the_dopant_percent": 2.0}, "valence_edge": {"shift_eV": -0.022, "weight_kept_percent": 98, "on_the_dopant_percent": 0.0}, "free_electrons": {"with_the_dopant": {"fermi_level_above_the_conduction_edge_eV": 0.764, "fermi_level_above_the_valence_edge_eV": 4.75, "absorption_edge's_rise_eV": 0.693, "optical_mass_in_electron_masses": 0.408, "unscreened_plasma_energy_eV": 1.46}, "undoped_in_a_uniform_background": {"gap_change_eV": -0.024, "fermi_level_above_the_conduction_edge_eV": 0.776, "absorption_edge's_rise_eV": 0.755, "optical_mass_in_electron_masses": 0.405, "unscreened_plasma_energy_eV": 1.47}, "undoped_with_rigid_bands": {"fermi_level_above_the_conduction_edge_eV": 0.773, "absorption_edge's_rise_eV": 0.775, "optical_mass_in_electron_masses": 0.406, "optical_mass_by_axis": {"along a": 0.42, "along b": 0.403, "normal to a and b": 0.395}, "unscreened_plasma_energy_eV": 1.47, "states_at_the_fermi_level_per_eV_cm3": 1.4e+21}}, "band_at_the_fermi_surface": {"slope_over_the_undoped_band's": 1.0, "with_only_the_seven_nearest_put_down_to_the_array": 0.99, "with_the_array's_own_slowing": 0.97, "weight_kept_percent": 96, "on_the_dopant_percent": 2.9, "mostly_in_its_shell": "s", "on_the_replaced_atom_when_undoped_percent": 0.9}, "scattering_potential_for_electrons_eV_ang3": 92.0}, "LAK, a meta-GGA made for gaps and bonding": {"k_mesh": "3×3×3, through Γ", "spin": "It was run without spin.", "outcome": "Each dopant gives 1 free electron to the host's conduction band, or 6.3×10²⁰ cm⁻³.", "undoped_gap_eV": 3.245, "gap_change_eV": -0.046, "conduction_edge": {"shift_eV": -0.068, "weight_kept_percent": 99, "on_the_dopant_percent": 1.7}, "valence_edge": {"shift_eV": -0.022, "weight_kept_percent": 98, "on_the_dopant_percent": 0.0}, "free_electrons": {"with_the_dopant": {"fermi_level_above_the_conduction_edge_eV": 0.814, "fermi_level_above_the_valence_edge_eV": 4.012, "absorption_edge's_rise_eV": 0.768, "optical_mass_in_electron_masses": 0.393, "unscreened_plasma_energy_eV": 1.49}, "undoped_in_a_uniform_background": {"gap_change_eV": -0.003, "fermi_level_above_the_conduction_edge_eV": 0.82, "absorption_edge's_rise_eV": 0.818, "optical_mass_in_electron_masses": 0.392, "unscreened_plasma_energy_eV": 1.49}, "undoped_with_rigid_bands": {"fermi_level_above_the_conduction_edge_eV": 0.82, "absorption_edge's_rise_eV": 0.82, "optical_mass_in_electron_masses": 0.393, "optical_mass_by_axis": {"along a": 0.4, "along b": 0.393, "normal to a and b": 0.385}, "unscreened_plasma_energy_eV": 1.49, "states_at_the_fermi_level_per_eV_cm3": 1.4e+21}}, "band_at_the_fermi_surface": {"slope_over_the_undoped_band's": 1.0, "with_only_the_seven_nearest_put_down_to_the_array": 1.0, "with_the_array's_own_slowing": 0.98, "weight_kept_percent": 98, "on_the_dopant_percent": 2.1, "mostly_in_its_shell": "s", "on_the_replaced_atom_when_undoped_percent": 0.8}, "scattering_potential_for_electrons_eV_ang3": 70.0}, "no_result": {"HSE06": "It wasn't run in this cell."}, "agreement": "The methods agree on the number of free carriers. At the undoped lattice the gap narrows in r²SCAN, TASK and LAK. Against the rigid bands', the optical mass changes by no more than 8% in r²SCAN, TASK and LAK."}, "run_times": ["PBEsol relaxation of a doped cell in VASP, 12 runs (60 atoms): 198 to 410 s each on 8 vCPUs (AMD EPYC).", "r²SCAN relaxation of a doped cell in VASP, 7 runs (60 to 150 atoms): 1,303 to 7,227 s each on 32 vCPUs (AMD EPYC, Intel Xeon).", "r²SCAN bands of the doped cell in VASP (150 atoms): 3,397 s on 32 vCPUs (Intel Xeon).", "r²SCAN bands of the undoped cell in VASP (150 atoms): 3,555 s on 32 vCPUs (AMD EPYC).", "r²SCAN bands of the undoped cell with carriers in a uniform background in VASP (150 atoms): 3,243 s on 32 vCPUs (AMD EPYC).", "TASK bands of the doped cell in VASP (150 atoms): 2,297 s on 32 vCPUs (AMD EPYC).", "TASK bands of the undoped cell in VASP (150 atoms): 3,076 s on 32 vCPUs (Intel Xeon).", "TASK bands of the undoped cell with carriers in a uniform background in VASP (150 atoms): 4,415 s on 32 vCPUs (AMD EPYC).", "LAK bands of the doped cell in VASP (150 atoms): 3,590 s on 32 vCPUs (AMD EPYC).", "LAK bands of the undoped cell in VASP (150 atoms): 3,774 s on 32 vCPUs (AMD EPYC).", "LAK bands of the undoped cell with carriers in a uniform background in VASP (150 atoms): 4,070 s on 32 vCPUs (AMD EPYC).", "r²SCAN stress of the doped cell in VASP (150 atoms): 5,459 s on 32 vCPUs (AMD EPYC).", "r²SCAN stress of the undoped cell in VASP (150 atoms): 4,655 s on 32 vCPUs (AMD EPYC)."]}